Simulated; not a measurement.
{"film": "amorphous In–Zn oxide (In:Zn = 1:1)", "defect": "two H in an oxygen vacancy", "method": "Plane-wave PAW DFT in VASP 6.6.1, with the potentials In_d, Ga_d_GW, Zn, O and H, at 450 eV, in a periodic amorphous cell of about 72 metal atoms, made self-consistent at the one k-point (¼, ¼, ¼). Each run begins with a rough one in PBEsol, which in a charged cell gives a BRMIX warning, as it starts from neutral atoms. Every run is a single point at a structure that r²SCAN relaxed in our DFT code, in a cell that a learned potential had quenched. A defect's structure is a minimum from a search about one site. It needn't be the lowest there, nor its charge the stable one. The cell has one defect for about 100 O, and a uniform background cancels any charge. Its O are matched to the perfect film's by the least movement, which also names any vacant site, and a distance from the defect is from the nearest of that site and its H. r²SCAN and LAK are meta-GGAs, and HSE06 is a screened hybrid. A quadrupole coupling, as NMR sees it, is C_Q = eQV_zz/h, where V_zz is the largest principal value in size of the electric field gradient at the nucleus, with the atoms at rest and no spin. η is that tensor's asymmetry, from 0 to 1, and near 1 the sign of C_Q means little. Q is 2.85783 for ²H, −25.58 for ¹⁷O, 772 for ¹¹⁵In, 107 for ⁷¹Ga and 122 for ⁶⁷Zn, in mb (Pyykkö, Mol. Phys. 116, 1328, 2018), the last good to 8%. The cores are frozen, so their polarisation is left out. The atoms described are any H, any hydroxyl's O, the nearest metal to any H on metal and, where electrons are trapped, the nearby metal or pair of metals whose spheres gain most s electrons in r²SCAN. Beside an H, those must also match the metals that hold the electrons in our DFT code. If that leaves no O or no metal, the most changed one is added, which is that within 4 Å whose 1s level the defect moves most, up or down. In, Ga and Zn count as bonded to O within 2.65, 2.35 and 2.5 Å, and to H within 2.45, 2.2 and 2.25, and H to O within 1.3.", "film's_making": "The film is modelled by 7 cubic, periodic and stoichiometric cells of 162 atoms, with no surface and no hydrogen of their own. A learned potential cooled each from a melt, at 10 K/ps from 1,900 to 700 K, at no pressure. 5 more of this film's cells were dropped for beginning to crystallise. r²SCAN relaxed the cells to zero pressure, though a cube keeps a shear stress of about 1 GPa, and aged them: it put a vacancy (neutral, and +2) or a proton at each O, or a hydride beside each metal atom, relaxed, undid that and relaxed again, and kept any form that was over 0.04 eV lower with no O–O or metal–metal bond. A wider search can still find lower ones. A sputtered or ALD film isn't made so, and its structure may differ.", "known_errors": "Against PySCF's r²SCAN with all electrons in 11 small molecules, the gradients at In, Ga and Zn were on average 10 to 12% too small with the usual potentials, and 2 to 4% with semicore ones, which free the next s and p shells. With either they were about 4% too small at O, and 3% too large at H. In four cells of amorphous InGaZnO₄, semicore potentials raised In's by 10%, Ga's by 9% and Zn's by 4%. No value here is corrected for that. In five defects' cells with the usual potentials, a cutoff of 600 eV or four k-points moved an element's in r²SCAN by under 1% on average. No larger cell was tried, and no second code has repeated a film.", "lab_check": "Against seven measured couplings of Zn, Ga and O in crystalline oxides and hydroxides, r²SCAN's median miss was 20%, which misses our bar of 15%, LAK's 20% and HSE06's 18%. r²SCAN's were 20 to 26% too small at three Ga, 43% at the one Zn, and up to 17% too large at three O. With semicore potentials, which we tried afterwards, its median miss was 18%. We found none at In or H, or in a film.", "series": "Quadrupole couplings: pairs of H in oxygen vacancies in amorphous In–Zn oxide (In:Zn = 1:1)", "cell": {"name": "cell 5, site 97", "atoms_with_no_defect": "In36 Zn36 O90", "side_Å": 12.79, "film's_density_g/cm³": 6.32}, "charge": "+2", "hydrogen_is": "one H on metal and a hydroxyl", "metals_about_the_vacant_site_in_the_perfect_film": "In2Zn2", "atoms_within_4_Å_of_the_defect_or_described_below,_by_their_numbers_in_this_cell,_xyz_in_Å": "the vacant site: 0.20 -0.11 0.09; H 161: 0.00 0.00 0.00; H 162: -1.95 1.50 -0.66; O 127: -1.66 2.29 -0.10; O 140: -2.57 0.31 -1.57; Zn 47: -0.64 -0.09 -1.57; In 11: -0.30 1.40 1.41; Zn 71: -3.57 2.87 0.07; In 29: -0.90 3.40 -1.84; Zn 44: 1.65 1.48 -1.34; In 19: -3.54 -0.36 0.16; O 86: -2.87 3.29 -2.43; O 133: 0.04 1.64 -2.46; O 130: 1.48 2.26 0.41; O 134: -2.00 0.21 1.95; O 122: 2.84 -0.47 1.29; O 148: 2.53 -0.19 -1.68; In 31: -3.21 1.46 -3.33; O 121: -2.02 -2.15 0.07; O 77: -4.87 1.40 -0.03; In 18: 1.88 -2.28 1.33; O 81: 1.40 -2.86 -0.69; O 88: -0.27 -1.63 -2.68; O 84: 1.04 1.13 3.10; O 156: -3.39 3.07 2.10; In 23: -1.82 -2.12 2.22; In 0: 2.86 1.58 1.93; In 21: -0.78 -3.31 -1.36; O 160: 0.22 -3.25 2.03; In 28: 1.87 -2.07 -2.74; O 144: -0.06 4.88 -0.62; O 91: -1.84 0.31 -4.38; O 98: -4.17 4.69 0.00; O 150: -0.05 3.48 2.23", "nuclei": [{"nucleus": "²H of atom 161", "is": "an H on metal", "neighbours_(and_how_many_O_each_metal_has)": "Zn at 1.70 Å (3 O), In at 2.01 Å (5 O); nearest O at 2.73 and 2.80 Å", "C_Q_MHz": {"r²SCAN": 0.05, "LAK": 0.051, "HSE06": 0.052}, "η": {"r²SCAN": 0.29, "LAK": 0.29, "HSE06": 0.29}}, {"nucleus": "²H of atom 162", "is": "a hydroxyl's H", "neighbours_(and_how_many_O_each_metal_has)": "nearest O at 1.009 and 1.62 Å; its O has Zn at 2.00 Å (4 O), In at 2.20 Å (5 O), In at 2.22 Å (5 O)", "C_Q_MHz": {"r²SCAN": 0.169, "LAK": 0.165, "HSE06": 0.17}, "η": {"r²SCAN": 0.02, "LAK": 0.02, "HSE06": 0.02}}, {"nucleus": "¹⁷O of atom 127", "is": "a hydroxyl's O", "neighbours_(and_how_many_O_each_metal_has)": "Zn at 2.00 Å (4 O), In at 2.20 Å (5 O), In at 2.22 Å (5 O); H at 1.009 Å", "from_the_defect_Å": 1.01, "in_the_perfect_film": "Zn at 1.92 Å (4 O), In at 2.10 Å (5 O), In at 2.11 Å (6 O)", "moved_from_there_Å": 0.18, "in_the_perfect_film_in_r²SCAN": {"C_Q_MHz": 3.29, "η": 0.42}, "C_Q_MHz": {"r²SCAN": -3.7, "LAK": -4.15, "HSE06": -3.64}, "η": {"r²SCAN": 0.4, "LAK": 0.34, "HSE06": 0.42}}, {"nucleus": "⁶⁷Zn of atom 47", "is": "the nearest metal to an H on metal", "neighbours": "O at 1.93, 1.97 and 2.06 Å; H at 1.70 Å; nearest metal Zn at 2.79 Å", "from_the_defect_Å": 1.7, "in_the_perfect_film": "O at 1.96, 1.98, 2.00 and 2.08 Å; nearest metal Zn at 2.71 Å", "moved_from_there_Å": 0.22, "in_the_perfect_film_in_r²SCAN": {"C_Q_MHz": -15.5, "η": 0.65}, "C_Q_MHz": {"r²SCAN": 13.0, "LAK": 13.3, "HSE06": 13.4}, "η": {"r²SCAN": 0.95, "LAK": 0.93, "HSE06": 0.94}}], "other_atoms_within_4_Å": {"columns": "the atom (and its neighbours), its distance from the defect in Å, C_Q in MHz in the perfect film in r²SCAN, the same here in r²SCAN, LAK and HSE06, and η here in r²SCAN", "rows": ["O 140 (In2Zn, was In3Zn) 1.62 -2.15 2.97 2.70 3.19 0.60", "In 11 (5 O and 1 H, was 6 O) 2.01 -99 -150 -148 -160 0.81", "Zn 71 (4 O) 2.25 -17.9 15.2 15.6 15.8 0.83", "In 29 (5 O) 2.47 93 -146 -145 -154 0.63", "Zn 44 (4 O, was 5 O) 2.58 22.5 18.5 18.8 18.7 0.67", "In 19 (6 O) 2.59 -119 -218 -216 -231 0.12", "O 86 (In2Zn) 2.68 2.66 2.40 2.22 2.60 0.41", "O 133 (In2Zn2) 2.68 2.09 2.13 2.07 2.18 0.62", "O 130 (In3Zn) 2.71 2.22 -1.29 -1.25 -1.28 0.60", "O 134 (In4) 2.80 -1.54 1.70 1.49 1.89 0.23", "O 122 (In3Zn) 2.92 -3.43 -3.47 -3.28 -3.66 0.51", "O 148 (In3Zn) 2.93 -2.12 -2.22 -2.14 -2.28 0.86", "In 31 (5 O) 2.95 -71 -104 -104 -111 0.70", "O 121 (In4) 2.95 -1.93 -1.96 1.89 -2.08 0.98", "O 77 (InZn3) 2.99 -3.12 2.45 2.37 -2.55 1.00", "In 18 (4 O) 3.00 -207 -327 -324 -346 0.79", "O 81 (In3Zn) 3.10 2.86 3.63 3.35 3.86 0.92", "O 88 (In3Zn) 3.14 -2.04 -1.43 -1.32 -1.58 0.60", "O 84 (In4) 3.36 -2.39 -2.41 -2.22 -2.57 0.43", "O 156 (In2Zn2) 3.49 2.95 3.03 2.84 3.17 0.23", "In 23 (6 O) 3.56 -213 -273 -272 -290 0.55", "In 0 (6 O) 3.64 -80 67 65 70 0.85", "In 21 (6 O) 3.65 167 133 132 140 0.99", "O 160 (In4) 3.69 -3.35 -2.50 -2.32 -2.67 0.82", "In 28 (6 O) 3.82 172 147 144 153 0.91", "O 144 (In3) 3.87 3.57 3.70 3.38 3.97 0.36", "O 91 (In3, was In4) 3.91 -2.42 4.41 4.11 4.64 0.60", "O 98 (InZn3) 3.94 -1.83 -1.84 -1.77 -1.95 0.29", "O 150 (In4) 3.98 -1.48 -1.39 1.28 -1.52 0.94"]}, "run_times": ["r²SCAN ground state, with core levels and field gradients, in VASP, 2 runs (162 to 163 atoms): 865 to 1,143 s each on 16 vCPUs (AMD EPYC, Intel Xeon).", "LAK ground state, with core levels and field gradients, in VASP (163 atoms): 597 s on 16 vCPUs (AMD EPYC).", "HSE06 ground state, with core levels and field gradients, in VASP (163 atoms): 2,037 s on 16 vCPUs (AMD EPYC)."]}